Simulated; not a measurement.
{"formula": "Dy3Rh3Ga8", "space_group": "Immm", "property": "optical response and colour of a metal", "method": {"name": "r²SCAN", "program": "our DFT code", "known_error": "In our tests on 21 metals, its reflectance near 633 nm missed the measured one by 4 percentage points in the median, but by 19 to 28 in copper, TiN and AuAl₂, and in an earlier test by 38 in VN."}, "notes": ["The spectrum is that of independent particles, without local fields or spin–orbit coupling. The free electrons' damping isn't calculated, but taken as 0.1 eV. The transitions between bands are smeared by 0.1 eV, and their lifetimes, which would smooth peaks and dips, are left out.", "A reflectance is a flat surface's at normal incidence, and the colour is that of its mirror reflection in daylight. They and ε are means over polarisations. The film is free-standing and has that mean ε, and the sunlight is AM1.5G. The sphere is far smaller than the wavelength, and a value for a range is a mean over photon energy. The dip is the lowest clear local minimum from 390 to 750 nm, and its place is only rough.", "The 4f electrons of Dy are held in the core, so every transition from or to them is missing.", "The lowest plasmon is taken as the first energy at which ε₁ rises through zero with an ε₂ under 2, or under 5 if that zero is sharp. The strongest peak of energy loss can lie far higher. Over 8 eV ε₁ often grazes zero, so the plasmon can be many eV wide, and another zero could have counted. Its energy hasn't been tested against measurement.", "The remaining notes are on the crystal's structure and ground state.", "Dy is calculated as trivalent, with its 4f electrons held in the core, so their moment and levels are left out. Its PAW file is pslibrary's, regenerated with an added f projector that was set by agreement with VASP."], "structure": {"cell": {"a": 4.164, "b": 9.712, "c": 12.258}, "sites": [["Dy", "2a", 0, 0, 0], ["Dy", "4i", 0, 0, 0.3297], ["Rh", "2d", 0.5, 0, 0.5], ["Rh", "4h", 0, 0.2221, 0.5], ["Ga", "8l", 0, 0.2825, 0.1226], ["Ga", "8l", 0, 0.3696, 0.3299]], "relaxed_in": "r²SCAN", "starting_structure": "a calculated one from the Materials Project"}, "values": {"unscreened_plasma_energy_of_free_electrons_eV": 3.16, "least_unscreened_plasma_energy_over_polarisations_eV": 2.31, "polarisation_of_plasmon_and_onset": "along b", "lowest_plasmon_eV": 14.36, "interband_onset_eV": null, "reflectance_percent": {"450 nm": 51, "550 nm": 51, "633 nm": 53, "650 nm": 53}, "permittivity_at_633_nm": {"ε1": 2.4, "ε2": 22}, "dip_in_reflectance": {"wavelength_nm": 480, "reflectance_percent": 49}, "interband_ε2": {"0.5 eV": 51, "0.75 eV": 44, "1 eV": 36, "1.25 eV": 25, "1.5 eV": 22, "2 eV": 21, "3 eV": 18, "5 eV": 9.1}, "colour_CIELAB": {"L*": 77, "a*": 2, "b*": 1, "C*": 2}, "sunlight_absorbed_by_an_opaque_piece_percent": 44, "daylight_through_a_10_nm_film_percent": 24, "width_of_hyperbolic_range_eV": 0.0, "absorption_of_a_small_sphere_in_water_um2_per_um3": {"400 to 700 nm": 13, "700 to 1350 nm": 5.5}, "mean_interband_ε2_from_800_to_2500_nm": 34}, "ground_state": {"method": "r²SCAN", "program": "our DFT code", "energy_above_hull_meV_per_atom": 37, "magnetic_order_without_4f_moments": "none"}, "notes_on_the_results": {"notes": ["The free electrons' plasma energy is 3.16 eV (3.3 along a, 3.7 along b and 2.3 along c). The plasmon is given for light polarised along b, where the crystal conducts best. That polarisation's ε₁ first rises through zero at 1.59 eV, but with an ε₂ of 17 that is too damped to count as a plasmon. The lowest zero that is sharp, or has little loss, is the plasmon at 14.36 eV.", "For light polarised along b, the ε₂ of the transitions between bands is already over 1 at 0.3 eV, the lowest energy that is looked at, so no onset is given. A clear window, in which it stays under 1 just above the plasmon, is looked for only where the plasmon lies under 5 eV.", "At 633 nm, by axis, ε is −2.4 + 28i along a, 3.0 + 18i along b and 6.7 + 19i along c. Depending on the polarisation, it reflects 60% along a, 50% along b and 49% along c, a contrast of 12 points by the unrounded values.", "The absorption of a small sphere of it in water has no strong, clear peak between 0.5 and 5 eV, but rises to 56 μm² per μm³ by 5 eV. The sphere's plasmon needs ε₁ near −3.5 and a small ε₂.", "From 0.50 eV to 1.59 eV, ε₁ is negative for one polarisation and positive for another, and that is the widest of several such stretches. But to count as hyperbolic it has to be larger in size than ε₂ in both, and no such range is 0.05 eV wide. Within that stretch it comes nearest at 0.68 eV, where ε is −0.10 + 36i along a, −35 + 60i along b and 19 + 46i along c."]}, "run_times": {"this_property": ["Our DFT code, r²SCAN single point with independent-particle optics (14 atoms, 288 k-points, 103 empty bands): 64 min on 4 vCPUs (AMD EPYC)."]}}